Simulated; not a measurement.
{"formula": "CaAg2ZrF8", "space_group": "I-4", "property": "phonon spectrum", "method": {"name": "harmonic phonons by finite displacements in r²SCAN", "program": "Our DFT code for the forces and phonopy 4.13 for the interpolation, with our own scripts for the force constants and sums", "known_error": "In our tests of r²SCAN, 11 of 136 crystals with a measured structure had an imaginary mode, and in 7 crystals whose lowest mode was at 20i to 73i cm⁻¹, VASP's lay within 9 cm⁻¹ of it."}, "notes": ["The force constants are from frozen waves at 4 distinct wavevectors, on a superlattice that is at least 11 Å across.", "The LO–TO splitting is from Born charges and ε∞ found by perturbation theory in our DFT code with r²SCAN.", "The zone's boundary is listed only where a wave doubles the cell.", "The dispersion's lines are in the reciprocal axes of the conventional cell, and run from Γ up to the wave that doubles the primitive cell. A point with * is interpolated, which is least sure for the lowest branches, and can make a real mode imaginary. At ζ = 0 the longitudinal modes have their shift for that direction.", "A negative frequency is an imaginary one.", "Wavevectors q are in the reciprocal axes of the conventional cell.", "The remaining notes are on the crystal's structure and ground state.", "r²SCAN puts Cu's and Ag's filled d levels too high, so such a compound's gap is typically 1 to 2 eV too narrow, and can close."], "caution": "Some of these results are doubtful; see the notes after them.", "values": {"has_imaginary_modes": true, "most_imaginary_frequency_cm-1": -34, "most_imaginary_at": "q = (1/2, 1/2, 0)", "highest_frequency_cm-1": 534, "optical_frequencies_at_gamma_cm-1": [21, 36, 56, 56, 90, 103, 103, 119, 119, 124, 174, 197, 197, 203, 229, 229, 259, 276, 278, 278, 283, 325, 325, 337, 352, 363, 363, 378, 406, 431, 457, 457, 534], "frequencies_at_zone_boundary_cm-1": {"q = (1/2, 1/2, 0)": [-34, -23, 43, 57, 57, 69, 76, 77, 77, 107, 133, 140, 140, 168, 173, 188, 212, 213, 226, 267, 273, 290, 292, 306, 314, 316, 350, 353, 377, 378, 404, 427, 448, 470, 473, 529], "q = (1/2, 0, 1/2)": [-23, -12, 29, 58, 68, 76, 90, 95, 97, 105, 113, 127, 148, 166, 184, 190, 196, 220, 221, 261, 275, 277, 283, 302, 316, 326, 339, 364, 375, 378, 386, 433, 442, 470, 499, 533], "q = (0, 0, 1)": [-5, -5, 23, 42, 45, 45, 92, 92, 97, 104, 104, 129, 140, 174, 174, 202, 205, 231, 231, 252, 271, 271, 284, 296, 320, 320, 348, 356, 391, 391, 398, 419, 458, 458, 489, 530]}, "dispersion_cm-1": {"(ζ, 0, 0)": {"ζ = 0": [0, 0, 0, 21, 36, 56, 74, 90, 103, 104, 119, 123, 124, 174, 197, 202, 203, 229, 234, 259, 276, 278, 283, 293, 325, 327, 337, 352, 363, 378, 406, 431, 443, 457, 511, 534], "ζ = 5/12*": [-28, 10, 33, 43, 63, 77, 83, 87, 100, 107, 120, 125, 147, 168, 183, 188, 196, 221, 226, 263, 271, 276, 296, 298, 318, 324, 330, 357, 364, 385, 402, 431, 447, 464, 500, 533], "ζ = 1/2*": [-27, 10, 36, 45, 64, 75, 84, 90, 97, 107, 122, 126, 149, 165, 182, 190, 196, 220, 225, 263, 269, 276, 295, 298, 316, 321, 333, 357, 370, 387, 404, 430, 443, 469, 495, 533], "ζ = 1": [-5, -5, 23, 42, 45, 45, 92, 92, 97, 104, 104, 129, 140, 174, 174, 202, 205, 231, 231, 252, 271, 271, 284, 296, 320, 320, 348, 356, 391, 391, 398, 419, 458, 458, 489, 530]}, "(ζ, ζ, 0)": {"ζ = 0": [0, 0, 0, 21, 36, 56, 74, 90, 103, 104, 119, 123, 124, 174, 197, 202, 203, 229, 234, 259, 276, 278, 283, 293, 325, 327, 337, 352, 363, 378, 406, 431, 443, 457, 511, 534], "ζ = 1/4*": [-23, -15, 30, 40, 63, 65, 77, 90, 98, 103, 122, 124, 144, 179, 182, 187, 193, 221, 231, 266, 273, 286, 289, 303, 318, 325, 338, 346, 368, 384, 399, 432, 448, 464, 494, 533], "ζ = 1/2": [-34, -23, 43, 57, 57, 69, 76, 77, 77, 107, 133, 140, 140, 168, 173, 188, 212, 213, 226, 267, 273, 290, 292, 306, 314, 316, 350, 353, 377, 378, 404, 427, 448, 470, 473, 529]}, "(0, 0, ζ)": {"ζ = 0": [0, 0, 0, 23, 53, 56, 56, 90, 103, 103, 119, 119, 127, 174, 197, 197, 229, 229, 239, 260, 278, 278, 283, 283, 325, 325, 352, 363, 363, 375, 405, 406, 457, 457, 487, 534], "ζ = 1/2*": [23, 26, 26, 39, 43, 43, 84, 101, 101, 106, 110, 110, 128, 184, 184, 188, 225, 232, 232, 255, 274, 274, 283, 288, 319, 319, 350, 367, 380, 380, 398, 416, 457, 457, 487, 533], "ζ = 1": [-5, -5, 23, 42, 45, 45, 92, 92, 97, 104, 104, 129, 140, 174, 174, 202, 205, 231, 231, 252, 271, 271, 284, 296, 320, 320, 348, 356, 391, 391, 398, 419, 458, 458, 489, 530]}}, "density_of_states": {"bin_width_cm-1": 40, "percent_of_modes": [5, 9, 12, 6, 10, 7, 7, 9, 8, 7, 5, 6, 3, 3], "percent_imaginary": 3.2}, "mean_frequency_cm-1": null, "zero_point_energy_meV_per_atom": null, "vibrational_entropy_J_per_K_mol_atoms": null, "isochoric_heat_capacity_J_per_K_mol_atoms": null}, "structure": {"cell": {"a": 5.786, "c": 10.051}, "sites": [["Ag", "2a", 0, 0, 0], ["Ag", "2c", 0, 0.5, 0.25], ["Ca", "2b", 0, 0, 0.5], ["Zr", "2d", 0, 0.5, 0.75], ["F", "8g", 0.1566, 0.3341, 0.9172], ["F", "8g", 0.1869, 0.2121, 0.679]], "relaxed_in": "r²SCAN", "starting_structure": "a calculated one, made by putting other elements into a structure from the Materials Project or the Crystallography Open Database and relaxing it with the learned potential PET-OMat"}, "ground_state": {"method": "r²SCAN", "program": "our DFT code", "energy_above_hull_meV_per_atom": 36, "magnetic_order": "none"}, "notes_on_the_results": {"notes": ["There are imaginary modes at 3 of the 4 wavevectors that were calculated. The lowest calculated mode is 34i cm⁻¹ at q = (1/2, 1/2, 0). It has 57% of its kinetic energy on Ag and 35% on F. So the crystal would distort at 0 K, unless zero-point motion prevents it. Heat can make such a structure stable, which harmonic phonons can't show.", "The optical frequencies at Γ are without the shift of the longitudinal modes, which takes none above the highest.", "The sums over the modes don't count as values, since they need every mode to be real. With every imaginary mode, which is 3.2% of all, taken as a real one of the same size, the sums over the zone give a mean frequency of 235 cm⁻¹, a zero-point energy of 43.7 meV per atom, and at 298 K an entropy of 31.2 and a heat capacity of 21.8 J/(K·mol of atoms). The lowest gap in the spectrum runs from 149 to 161 cm⁻¹."]}, "run_times": {"this_property": ["Our DFT code, r²SCAN single point, 21 runs (12 atoms, 128 k-points): 19 to 32 s each on 4 vCPUs (AMD EPYC), summing to 9.0 min.", "Our DFT code, r²SCAN single point, 64 runs (24 atoms, 64 k-points): 13 to 21 s each on 16 vCPUs (AMD EPYC), summing to 18 min.", "Our DFT code, r²SCAN DFPT permittivity and Born charges with their ground state (12 atoms, 5×5×5 k-mesh, further k-points of its own for the field's response): 17 s on 16 vCPUs (AMD EPYC).", "phonopy, phonon spectrum and thermal properties from given force constants (12 atoms): 4 s on 4 vCPUs (AMD EPYC).", "phonopy, phonon density of states from given force constants (12 atoms): 2 s on 4 vCPUs (AMD EPYC).", "phonopy, phonon dispersion from given force constants (12 atoms): 1 s on 4 vCPUs (AMD EPYC).", "Together these used 5.6 vCPU-hours."]}}